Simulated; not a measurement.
{"material": "Rh₃Se₈ on AlN(000-1)", "family": "contacts to nitride semiconductors", "design": {"semiconductor": "AlN", "face": "(000-1)", "contact": "Rh3Se8"}, "name": "Rh₃Se₈ on AlN(000-1)", "semiconductor": "AlN", "semiconductor_face": "(000-1)", "contact": "Rh3Se8", "contact_structure": "relaxed from COD 9008145", "contact_space_group": "R-3", "spin": "none, so any magnetic order is left out", "terminating_element": null, "segregated_element": null, "method": "Periodic cells of alternating semiconductor and contact, each with two interfaces and its own orientation of the contact, which takes the strain. The learned potential PET-MAD chose each cell's endings and arrangement. Our DFT code then relaxed all but the semiconductor's middle in r²SCAN (PAW, 480 eV). A barrier joins r²SCAN's Fermi level to the bulk's HSE06 band edges through the electrostatic potential in that middle, with spin–orbit coupling in the valence edge. It is the named face's, and the interface energy is the mean of that face's and the opposite one's. The interface energy is against the bulk semiconductor and the strained contact, whose strain energy is the learned potential's, at the chemical potentials given, which are in the middle of any range that is left free, and against the pure element for any added atoms. That with no reservoir has each cell at the potentials that favour it least, of those that the two crystals allow. A relaxation has settled once its forces are under 0.12 eV/Å and the next step promises under 0.03 eV, or once they are under 0.35 eV/Å and two steps have gained under 0.03 eV.", "check_against_measurements": {"summary": "This method failed its comparison with measurements on such contacts. Against published electron barriers of 13 contacts on GaN and AlN, it was 1.16 eV off (root mean square), though studies of n-type and p-type layers differ by more than that among themselves. Within one study, the difference between two contacts was 1.00 eV off, which is worse than the 0.42 eV of predicting none. AlGaN₂, BN, most compounds and interface energies are unchecked. That comparison came before the search was made to favour stoichiometric faces, and a rerun of most of its cases was still worse than predicting none. The calculated gaps of GaN and AlN are 3.15 and 5.61 eV, against a measured 3.43 (Liu et al., MRS Proceedings) and 6.02 (Physical Review B 82, 075208, 2010). So these values are this method's, and aren't known to be a real contact's.", "properties": {}}, "notes": ["on this polar face the barrier is rough, as the potential's slope in the semiconductor's middle is followed in a straight line to the face", "every interface is clean and at 0 K; the search lets the outer 3 to 4 Å of each crystal mix, which for a reactive metal can take up most or all of the contact, as that may be only 11 Å thick", "the search is short and can miss the lowest arrangement, and the barriers have no image lowering or band bending", "the k-mesh is shifted to leave out the zone's centre, so states at a band's very edge aren't sampled; a negative barrier means that the Fermi level lies in the band, and its size is rough", "VASP supplied the band edges' small steps from the k-mesh to the true extrema, and the spin–orbit shift", "in choosing the cells, any more or less N than a stoichiometric face has was priced at whichever end of the semiconductor's range of chemical potentials favours it least", "the search could add or remove outer atoms, so the element that meets the contact needn't be the one that usually ends this face"], "electron_barrier_eV": 3.5, "hole_barrier_eV": 2.11, "hse06_band_gap_eV": 5.61, "interface_energy_J_per_m2": 2.05, "interface_energy_with_no_reservoir_J_per_m2": 2.21, "values_are": "means over the cells", "cells_without_a_result": 0, "barrier_standard_error_eV": 0.29, "barrier_standard_error_is": "from these cells' scatter", "chemical_potentials_against_the_elements_eV": {"Al": -1.63, "N": -1.63, "Rh": -0.84, "Se": -0.31}, "cells": [{"contact_face": "(02-21)", "contact_strains_percent": [-2.5, -4.1], "area_angstrom2": 58.5, "formula": "Al63N63Rh12Se32", "electron_barrier_eV": 3.71, "hole_barrier_eV": 1.9, "interface_energy_J_per_m2": 2.05, "rough_electron_barrier_at_the_opposite_face_eV": 1.2, "k_mesh": [4, 4, 1], "largest_force_eV_per_angstrom": 0.105, "relaxation_settled": true, "thickest_mixed_layer_angstrom": 0.0, "contact_atoms": 44, "contact_atoms_over_3.6_angstrom_from_the_semiconductors": 29, "structure_from_the_learned_potential": {"lattice_angstrom": [[-7.765, -2.69, 0.0], [-1.553, -8.069, 0.0], [-2.218, 0.16, 37.063]], "species": ["Se", "Rh", "Rh", "Rh", "Se", "Se", "Se", "Se", "Se", "Se", "Se", "Al", "Al", "Al", "Al", "Al", "Al", "Al", "N", "N", "N", "N", "N", "N", "N", "Al", "Al", "Al", "Al", "Al", "Al", "Al", "N", "N", "N", "N", "N", "N", "N", "Al", "Al", "Al", "Al", "Al", "Al", "Al", "N", "N", "N", "N", "N", "N", "N", "Al", "Al", "Al", "Al", "Al", "Al", "Al", "N", "N", "N", "N", "N", "N", "N", "Al", "Al", "Al", "Al", "Al", "Al", "Al", "N", "N", "N", "N", "N", "N", "N", "Al", "Al", "Al", "Al", "Al", "Al", "Al", "N", "N", "N", "N", "N", "N", "N", "Al", "Al", "Al", "Al", "Al", "Al", "Al", "N", "N", "N", "N", "N", "N", "N", "Al", "Al", "Al", "Al", "Al", "Al", "Al", "N", "N", "N", "N", "N", "N", "N", "Al", "Al", "Al", "Al", "Al", "Al", "Al", "N", "N", "N", "N", "N", "N", "N", "Se", "Rh", "Rh", "Se", "Rh", "Se", "Se", "Se", "Se", "Se", "Se", "Se", "Rh", "Rh", "Rh", "Se", "Se", "Se", "Se", "Se", "Se", "Se", "Se", "Rh", "Rh", "Rh", "Se", "Se", "Se", "Se", "Se", "Se", "Se"], "cartesian_positions_angstrom": [[-3.327, -5.226, -14.973], [-5.646, -4.804, -14.384], [-2.551, -7.48, -14.319], [-6.392, -8.877, -14.266], [-7.622, -3.952, -13.213], [-4.394, -8.466, -12.839], [-4.94, -2.852, -12.816], [-1.866, -2.68, -12.762], [-7.638, -7.587, -12.55], [-5.518, -6.037, -12.335], [-1.954, -6.318, -12.236], [-1.558, -8.0, -10.303], [-4.684, -2.705, -10.281], [-1.564, -2.691, -10.26], [-4.662, -8.081, -10.174], [-3.084, -5.42, -10.174], [-7.733, -8.063, -10.154], [-6.179, -5.379, -10.137], [-7.765, -4.452, -9.759], [-3.13, -1.808, -9.716], [-7.756, -9.869, -9.68], [-1.544, -4.471, -9.665], [-4.617, -4.469, -9.666], [-3.132, -7.207, -9.619], [-6.19, -7.183, -9.6], [-7.772, -4.467, -7.767], [-3.115, -1.799, -7.744], [-7.763, -9.871, -7.735], [-1.552, -4.477, -7.723], [-4.644, -4.472, -7.723], [-3.109, -7.187, -7.701], [-6.205, -7.18, -7.686], [-1.55, -2.68, -7.202], [-6.216, -5.366, -7.206], [-7.759, -2.694, -7.182], [-3.102, -5.383, -7.181], [-7.77, -8.076, -7.182], [-4.657, -2.687, -7.176], [-4.658, -8.087, -7.163], [-7.768, -8.073, -5.255], [-6.215, -5.373, -5.265], [-4.657, -2.688, -5.254], [-4.656, -8.077, -5.246], [-3.105, -5.38, -5.254], [-1.551, -2.686, -5.265], [0.005, -0.003, -5.257], [-1.553, -4.48, -4.7], [-7.766, -4.484, -4.696], [-7.764, -9.864, -4.693], [-6.213, -7.171, -4.704], [-4.661, -4.485, -4.699], [-3.104, -1.799, -4.691], [-3.104, -7.175, -4.697], [-1.553, -4.483, -2.781], [-7.765, -4.483, -2.781], [-7.765, -9.863, -2.781], [-6.212, -7.173, -2.781], [-4.659, -4.483, -2.781], [-3.106, -1.793, -2.781], [-3.106, -7.173, -2.781], [-7.765, -8.069, -2.193], [-6.212, -5.38, -2.193], [-4.659, -2.69, -2.193], [-4.659, -8.069, -2.193], [-3.106, -5.38, -2.193], [-1.553, -2.69, -2.193], [0.0, 0.0, -2.193], [-7.765, -8.069, -0.294], [-6.212, -5.38, -0.294], [-4.659, -2.69, -0.294], [-4.659, -8.069, -0.294], [-3.106, -5.38, -0.294], [-1.553, -2.69, -0.294], [0.0, 0.0, -0.294], [-1.553, -4.483, 0.294], [-7.765, -4.483, 0.294], [-7.765, -9.863, 0.294], [-6.212, -7.173, 0.294], [-4.659, -4.483, 0.294], [-3.106, -1.793, 0.294], [-3.106, -7.173, 0.294], [-1.553, -4.483, 2.193], [-7.765, -4.483, 2.193], [-7.765, -9.863, 2.193], [-6.212, -7.173, 2.193], [-4.659, -4.483, 2.193], [-3.106, -1.793, 2.193], [-3.106, -7.173, 2.193], [-7.765, -8.069, 2.781], [-6.212, -5.38, 2.781], [-4.659, -2.69, 2.781], [-4.659, -8.069, 2.781], [-3.106, -5.38, 2.781], [-1.553, -2.69, 2.781], [0.0, 0.0, 2.781], [-7.764, -8.075, 4.684], [-6.214, -5.375, 4.689], [-4.661, -2.689, 4.679], [-4.652, -8.073, 4.684], [-3.105, -5.376, 4.68], [-1.552, -2.694, 4.685], [0.002, 0.002, 4.683], [-1.553, -4.489, 5.274], [-7.773, -4.476, 5.276], [-7.763, -9.868, 5.285], [-6.209, -7.176, 5.249], [-4.655, -4.476, 5.277], [-3.109, -1.804, 5.27], [-3.101, -7.166, 5.268], [-6.199, -7.183, 7.139], [-3.108, -1.816, 7.168], [-3.096, -7.158, 7.169], [-4.657, -4.468, 7.179], [-1.548, -4.497, 7.18], [-7.784, -4.466, 7.184], [-7.77, -9.861, 7.197], [-6.217, -5.383, 7.698], [-4.638, -8.088, 7.702], [-7.742, -8.062, 7.743], [-1.56, -2.713, 7.762], [-3.116, -5.368, 7.791], [-1.564, -8.05, 7.796], [-4.666, -2.681, 7.825], [-6.257, -5.44, 9.559], [-4.61, -8.081, 9.576], [-7.706, -8.057, 9.654], [-1.54, -2.785, 9.673], [-3.075, -5.393, 9.716], [-1.595, -8.026, 9.743], [-4.721, -2.616, 9.753], [-7.781, -4.488, 10.113], [-6.115, -7.199, 10.153], [-4.737, -4.472, 10.179], [-3.063, -1.818, 10.193], [-1.505, -4.554, 10.26], [-7.818, -9.802, 10.304], [-3.177, -7.141, 10.305], [-5.292, -4.8, 11.967], [-8.725, -8.713, 12.036], [-4.892, -7.179, 12.068], [-2.614, -1.565, 12.162], [-7.752, -4.536, 12.164], [-6.82, -7.906, 13.333], [-8.979, -10.621, 13.436], [-2.456, -4.699, 13.456], [-3.885, -6.479, 14.26], [-7.51, -5.702, 14.308], [-5.199, -2.968, 14.342], [-2.458, -1.428, 15.026], [-5.533, -5.058, 15.642], [-6.344, -9.061, 15.672], [-1.686, -3.7, 15.656], [-8.709, -8.681, 16.208], [-3.624, -4.356, 17.005], [-5.866, -7.066, 17.017], [-7.186, -3.743, 16.993], [-0.831, -2.775, 17.802], [-3.669, -7.525, 17.813], [-4.365, -2.172, 17.83], [-8.62, -8.588, 18.621], [-2.443, -1.481, 19.209], [-3.224, -5.517, 19.201], [-6.338, -2.819, 19.168], [-5.614, -5.14, 19.709], [-0.526, -0.764, 20.55], [-2.773, -3.513, 20.617], [-5.593, -8.274, 20.622], [-5.515, -1.917, 21.331], [-8.344, -6.674, 21.387], [-2.805, -6.649, 21.417]]}, "structure_relaxed_in_r2scan": {"lattice_angstrom": [[-7.765, -2.69, 0.0], [-1.553, -8.069, 0.0], [-2.201, 0.098, 37.14]], "species": ["Se", "Rh", "Rh", "Rh", "Se", "Se", "Se", "Se", "Se", "Se", "Se", "Al", "Al", "Al", "Al", "Al", "Al", "Al", "N", "N", "N", "N", "N", "N", "N", "Al", "Al", "Al", "Al", "Al", "Al", "Al", "N", "N", "N", "N", "N", "N", "N", "Al", "Al", "Al", "Al", "Al", "Al", "Al", "N", "N", "N", "N", "N", "N", "N", "Al", "Al", "Al", "Al", "Al", "Al", "Al", "N", "N", "N", "N", "N", "N", "N", "Al", "Al", "Al", "Al", "Al", "Al", "Al", "N", "N", "N", "N", "N", "N", "N", "Al", "Al", "Al", "Al", "Al", "Al", "Al", "N", "N", "N", "N", "N", "N", "N", "Al", "Al", "Al", "Al", "Al", "Al", "Al", "N", "N", "N", "N", "N", "N", "N", "Al", "Al", "Al", "Al", "Al", "Al", "Al", "N", "N", "N", "N", "N", "N", "N", "Al", "Al", "Al", "Al", "Al", "Al", "Al", "N", "N", "N", "N", "N", "N", "N", "Se", "Rh", "Rh", "Se", "Rh", "Se", "Se", "Se", "Se", "Se", "Se", "Se", "Rh", "Rh", "Rh", "Se", "Se", "Se", "Se", "Se", "Se", "Se", "Se", "Rh", "Rh", "Rh", "Se", "Se", "Se", "Se", "Se", "Se", "Se"], "cartesian_positions_angstrom": [[-3.323, -5.215, -15.016], [-5.638, -4.793, -14.41], [-2.542, -7.477, -14.352], [-6.38, -8.864, -14.29], [-7.604, -3.913, -13.233], [-4.405, -8.46, -12.749], [-4.955, -2.836, -12.846], [-1.937, -2.712, -12.742], [-7.632, -7.579, -12.569], [-5.442, -5.99, -12.343], [-1.958, -6.309, -12.262], [-1.56, -7.998, -10.334], [-4.671, -2.7, -10.292], [-1.571, -2.696, -10.276], [-4.661, -8.083, -10.223], [-3.088, -5.424, -10.223], [-7.74, -8.058, -10.192], [-6.174, -5.385, -10.171], [-7.764, -4.454, -9.752], [-3.127, -1.809, -9.678], [-7.752, -9.87, -9.678], [-1.55, -4.475, -9.652], [-4.616, -4.464, -9.656], [-3.13, -7.206, -9.61], [-6.196, -7.185, -9.597], [-7.771, -4.468, -7.789], [-3.114, -1.798, -7.757], [-7.763, -9.87, -7.757], [-1.553, -4.48, -7.744], [-4.642, -4.472, -7.742], [-3.111, -7.186, -7.723], [-6.204, -7.182, -7.71], [-1.548, -2.681, -7.19], [-6.215, -5.367, -7.197], [-7.759, -2.694, -7.176], [-3.103, -5.383, -7.167], [-7.77, -8.076, -7.172], [-4.66, -2.687, -7.166], [-4.658, -8.085, -7.15], [-7.768, -8.073, -5.262], [-6.215, -5.374, -5.272], [-4.658, -2.688, -5.26], [-4.658, -8.076, -5.251], [-3.105, -5.38, -5.259], [-1.55, -2.686, -5.271], [0.004, -0.004, -5.265], [-1.553, -4.48, -4.693], [-7.764, -4.484, -4.691], [-7.765, -9.863, -4.688], [-6.213, -7.17, -4.696], [-4.661, -4.484, -4.693], [-3.104, -1.798, -4.686], [-3.103, -7.174, -4.69], [-1.553, -4.483, -2.781], [-7.765, -4.483, -2.781], [-7.765, -9.863, -2.781], [-6.212, -7.173, -2.781], [-4.659, -4.483, -2.781], [-3.106, -1.793, -2.781], [-3.106, -7.173, -2.781], [-7.765, -8.069, -2.193], [-6.212, -5.38, -2.193], [-4.659, -2.69, -2.193], [-4.659, -8.069, -2.193], [-3.106, -5.38, -2.193], [-1.553, -2.69, -2.193], [0.0, 0.0, -2.193], [-7.765, -8.069, -0.294], [-6.212, -5.38, -0.294], [-4.659, -2.69, -0.294], [-4.659, -8.069, -0.294], [-3.106, -5.38, -0.294], [-1.553, -2.69, -0.294], [0.0, 0.0, -0.294], [-1.553, -4.483, 0.294], [-7.765, -4.483, 0.294], [-7.765, -9.863, 0.294], [-6.212, -7.173, 0.294], [-4.659, -4.483, 0.294], [-3.106, -1.793, 0.294], [-3.106, -7.173, 0.294], [-1.553, -4.483, 2.193], [-7.765, -4.483, 2.193], [-7.765, -9.863, 2.193], [-6.212, -7.173, 2.193], [-4.659, -4.483, 2.193], [-3.106, -1.793, 2.193], [-3.106, -7.173, 2.193], [-7.765, -8.069, 2.781], [-6.212, -5.38, 2.781], [-4.659, -2.69, 2.781], [-4.659, -8.069, 2.781], [-3.106, -5.38, 2.781], [-1.553, -2.69, 2.781], [0.0, 0.0, 2.781], [-7.764, -8.073, 4.691], [-6.214, -5.374, 4.694], [-4.66, -2.689, 4.685], [-4.652, -8.073, 4.692], [-3.106, -5.374, 4.686], [-1.553, -2.694, 4.69], [0.001, 0.004, 4.69], [-1.552, -4.487, 5.265], [-7.773, -4.476, 5.264], [-7.762, -9.867, 5.275], [-6.207, -7.174, 5.24], [-4.656, -4.475, 5.27], [-3.109, -1.804, 5.265], [-3.101, -7.163, 5.26], [-6.198, -7.182, 7.137], [-3.105, -1.816, 7.177], [-3.097, -7.156, 7.169], [-4.658, -4.466, 7.179], [-1.547, -4.493, 7.179], [-7.784, -4.466, 7.178], [-7.769, -9.861, 7.195], [-6.219, -5.382, 7.686], [-4.638, -8.085, 7.686], [-7.741, -8.06, 7.728], [-1.553, -2.711, 7.753], [-3.115, -5.362, 7.776], [-1.564, -8.052, 7.773], [-4.668, -2.682, 7.812], [-6.255, -5.433, 9.554], [-4.608, -8.085, 9.573], [-7.7, -8.052, 9.642], [-1.546, -2.77, 9.676], [-3.077, -5.388, 9.71], [-1.6, -8.024, 9.723], [-4.717, -2.614, 9.752], [-7.775, -4.48, 10.111], [-6.112, -7.195, 10.136], [-4.74, -4.474, 10.176], [-3.066, -1.811, 10.176], [-1.498, -4.548, 10.251], [-7.824, -9.799, 10.272], [-3.171, -7.136, 10.272], [-5.286, -4.803, 11.978], [-8.754, -8.72, 11.99], [-4.905, -7.173, 12.07], [-2.629, -1.581, 12.216], [-7.744, -4.558, 12.161], [-6.806, -7.907, 13.326], [-8.986, -10.617, 13.402], [-2.468, -4.692, 13.44], [-3.891, -6.461, 14.246], [-7.498, -5.716, 14.315], [-5.208, -2.965, 14.346], [-2.416, -1.405, 15.044], [-5.533, -5.052, 15.655], [-6.32, -9.05, 15.642], [-1.669, -3.709, 15.649], [-8.679, -8.692, 16.222], [-3.607, -4.359, 17.001], [-5.831, -7.078, 17.011], [-7.154, -3.758, 17.039], [-0.817, -2.808, 17.816], [-3.636, -7.567, 17.841], [-4.341, -2.187, 17.834], [-8.589, -8.622, 18.646], [-2.417, -1.525, 19.237], [-3.187, -5.558, 19.201], [-6.3, -2.865, 19.204], [-5.577, -5.189, 19.73], [-0.508, -0.775, 20.609], [-2.737, -3.551, 20.614], [-5.543, -8.312, 20.67], [-5.481, -1.957, 21.375], [-8.306, -6.723, 21.438], [-2.796, -6.615, 21.458]]}}, {"contact_face": "(02-21)", "contact_strains_percent": [-2.5, -4.1], "area_angstrom2": 58.5, "formula": "Al63N63Rh12Se31", "electron_barrier_eV": 4.17, "hole_barrier_eV": 1.43, "interface_energy_J_per_m2": 2.08, "rough_electron_barrier_at_the_opposite_face_eV": 1.21, "k_mesh": [4, 4, 1], "largest_force_eV_per_angstrom": 0.108, "relaxation_settled": true, "thickest_mixed_layer_angstrom": 0.0, "contact_atoms": 43, "contact_atoms_over_3.6_angstrom_from_the_semiconductors": 29, "structure_from_the_learned_potential": {"lattice_angstrom": [[6.212, 5.38, 0.0], [-7.765, 2.69, 0.0], [-0.399, 1.699, 36.886]], "species": ["Se", "Se", "Se", "Se", "Rh", "Rh", "Rh", "Se", "Se", "Se", "Se", "Se", "Se", "Al", "Al", "Al", "Al", "Al", "Al", "Al", "N", "N", "N", "N", "N", "N", "N", "Al", "Al", "Al", "Al", "Al", "Al", "Al", "N", "N", "N", "N", "N", "N", "N", "Al", "Al", "Al", "Al", "Al", "Al", "Al", "N", "N", "N", "N", "N", "N", "N", "Al", "Al", "Al", "Al", "Al", "Al", "Al", "N", "N", "N", "N", "N", "N", "N", "Al", "Al", "Al", "Al", "Al", "Al", "Al", "N", "N", "N", "N", "N", "N", "N", "Al", "Al", "Al", "Al", "Al", "Al", "Al", "N", "N", "N", "N", "N", "N", "N", "Al", "Al", "Al", "Al", "Al", "Al", "Al", "N", "N", "N", "N", "N", "N", "N", "Al", "Al", "Al", "Al", "Al", "Al", "Al", "N", "N", "N", "N", "N", "N", "N", "Al", "Al", "Al", "Al", "Al", "Al", "Al", "N", "N", "N", "N", "N", "N", "N", "Se", "Rh", "Rh", "Rh", "Se", "Se", "Se", "Se", "Se", "Se", "Se", "Se", "Rh", "Rh", "Rh", "Se", "Se", "Se", "Se", "Se", "Se", "Se", "Se", "Rh", "Rh", "Rh", "Se", "Se", "Se", "Se"], "cartesian_positions_angstrom": [[-1.485, 4.854, -15.555], [1.929, 5.582, -15.532], [0.966, 2.296, -15.462], [5.104, 5.132, -14.805], [0.428, 4.29, -14.13], [-6.563, 2.926, -14.166], [-2.762, 1.454, -14.123], [-4.434, 2.848, -12.859], [-3.089, 4.95, -12.708], [-1.322, 2.975, -12.714], [-0.389, 6.137, -12.712], [2.892, 4.902, -12.575], [0.521, 1.368, -12.169], [-0.004, 5.458, -10.294], [-3.118, 5.355, -10.262], [3.082, 5.357, -10.249], [-4.641, 2.68, -10.207], [-1.542, 2.707, -10.19], [1.544, 2.636, -10.153], [0.011, 0.043, -10.149], [0.018, 3.636, -9.725], [-1.585, 6.295, -9.701], [-3.098, 3.573, -9.671], [3.097, 3.549, -9.686], [1.55, 6.286, -9.681], [-1.578, 0.906, -9.68], [-6.16, 3.552, -9.562], [-1.563, 6.276, -7.745], [0.006, 3.608, -7.744], [1.552, 6.278, -7.738], [3.108, 3.579, -7.739], [-3.105, 3.583, -7.725], [-1.565, 0.898, -7.731], [-6.194, 3.574, -7.665], [-1.54, 2.696, -7.199], [-0.006, 5.39, -7.191], [3.101, 5.372, -7.191], [-3.107, 5.375, -7.186], [6.201, 5.376, -7.185], [1.548, 2.698, -7.185], [-4.638, 2.677, -7.151], [-4.649, 2.683, -5.242], [-3.105, 5.378, -5.259], [-1.548, 2.692, -5.263], [-0.002, 5.383, -5.261], [-0.006, -0.003, -5.256], [1.552, 2.696, -5.255], [3.104, 5.377, -5.262], [-6.212, 3.586, -4.704], [3.107, 3.585, -4.696], [-3.099, 3.586, -4.694], [-1.554, 6.276, -4.695], [-1.556, 0.898, -4.7], [-0.0, 3.589, -4.698], [1.552, 6.269, -4.692], [-6.212, 3.586, -2.781], [3.106, 3.586, -2.781], [-3.106, 3.586, -2.781], [-1.553, 6.276, -2.781], [-1.553, 0.897, -2.781], [0.0, 3.586, -2.781], [1.553, 6.276, -2.781], [-4.659, 2.69, -2.193], [-3.106, 5.38, -2.193], [-1.553, 2.69, -2.193], [0.0, 5.38, -2.193], [0.0, 0.0, -2.193], [1.553, 2.69, -2.193], [3.106, 5.38, -2.193], [-4.659, 2.69, -0.294], [-3.106, 5.38, -0.294], [-1.553, 2.69, -0.294], [0.0, 5.38, -0.294], [0.0, 0.0, -0.294], [1.553, 2.69, -0.294], [3.106, 5.38, -0.294], [-6.212, 3.586, 0.294], [3.106, 3.586, 0.294], [-3.106, 3.586, 0.294], [-1.553, 6.276, 0.294], [-1.553, 0.897, 0.294], [0.0, 3.586, 0.294], [1.553, 6.276, 0.294], [-6.212, 3.586, 2.193], [3.106, 3.586, 2.193], [-3.106, 3.586, 2.193], [-1.553, 6.276, 2.193], [-1.553, 0.897, 2.193], [0.0, 3.586, 2.193], [1.553, 6.276, 2.193], [-4.659, 2.69, 2.781], [-3.106, 5.38, 2.781], [-1.553, 2.69, 2.781], [0.0, 5.38, 2.781], [0.0, 0.0, 2.781], [1.553, 2.69, 2.781], [3.106, 5.38, 2.781], [-4.658, 2.692, 4.684], [-3.107, 5.379, 4.686], [-1.56, 2.688, 4.687], [0.004, 5.383, 4.683], [-0.001, 0.002, 4.685], [1.562, 2.687, 4.686], [3.108, 5.378, 4.686], [-6.212, 3.582, 5.275], [3.111, 3.59, 5.282], [-3.112, 3.588, 5.283], [-1.555, 6.277, 5.258], [-1.555, 0.894, 5.281], [0.002, 3.581, 5.239], [1.56, 6.282, 5.268], [0.01, 3.574, 7.124], [-1.557, 6.273, 7.155], [3.121, 3.591, 7.201], [-6.217, 3.583, 7.183], [1.56, 6.291, 7.172], [-1.562, 0.892, 7.191], [-3.116, 3.594, 7.201], [0.006, 5.364, 7.678], [1.553, 2.694, 7.726], [-1.538, 2.7, 7.734], [6.205, 5.365, 7.766], [-3.084, 5.385, 7.782], [-4.674, 2.693, 7.799], [3.088, 5.387, 7.796], [0.012, 5.343, 9.54], [1.578, 2.721, 9.632], [-1.507, 2.763, 9.622], [-1.514, 8.008, 9.674], [-3.051, 5.39, 9.73], [-4.716, 2.692, 9.744], [3.01, 5.34, 9.735], [-1.578, 0.905, 10.087], [-3.099, 3.562, 10.178], [-6.283, 3.645, 10.232], [0.05, 3.602, 10.267], [3.141, 3.547, 10.198], [-1.457, 6.24, 10.262], [1.462, 6.28, 10.276], [-1.575, 1.248, 11.924], [0.006, 5.798, 11.99], [0.82, 1.781, 12.133], [-3.017, 3.252, 12.227], [3.177, 2.58, 12.434], [-6.517, 2.427, 13.275], [-1.477, 4.547, 13.439], [1.976, 5.323, 13.419], [0.074, 2.791, 14.284], [5.229, 4.772, 14.283], [-3.538, 2.089, 14.33], [-4.602, 4.994, 14.984], [1.63, 4.126, 15.622], [-2.242, 5.465, 15.641], [-1.467, 1.418, 15.63], [0.095, 5.981, 16.197], [3.217, 5.441, 16.987], [-1.937, 3.422, 17.002], [0.542, 0.825, 16.999], [1.205, 2.95, 17.793], [-4.144, 3.037, 17.809], [-3.057, 6.388, 17.832], [0.052, 5.836, 18.608], [-1.472, 7.71, 19.173], [2.394, 6.383, 19.18], [-4.587, 5.038, 19.209], [-1.449, 1.556, 19.69], [-6.132, 3.689, 20.555], [2.761, 4.368, 20.596], [-2.661, 4.418, 20.669]]}, "structure_relaxed_in_r2scan": {"lattice_angstrom": [[6.212, 5.38, 0.0], [-7.765, 2.69, 0.0], [-0.384, 1.705, 37.005]], "species": ["Se", "Se", "Se", "Se", "Rh", "Rh", "Rh", "Se", "Se", "Se", "Se", "Se", "Se", "Al", "Al", "Al", "Al", "Al", "Al", "Al", "N", "N", "N", "N", "N", "N", "N", "Al", "Al", "Al", "Al", "Al", "Al", "Al", "N", "N", "N", "N", "N", "N", "N", "Al", "Al", "Al", "Al", "Al", "Al", "Al", "N", "N", "N", "N", "N", "N", "N", "Al", "Al", "Al", "Al", "Al", "Al", "Al", "N", "N", "N", "N", "N", "N", "N", "Al", "Al", "Al", "Al", "Al", "Al", "Al", "N", "N", "N", "N", "N", "N", "N", "Al", "Al", "Al", "Al", "Al", "Al", "Al", "N", "N", "N", "N", "N", "N", "N", "Al", "Al", "Al", "Al", "Al", "Al", "Al", "N", "N", "N", "N", "N", "N", "N", "Al", "Al", "Al", "Al", "Al", "Al", "Al", "N", "N", "N", "N", "N", "N", "N", "Al", "Al", "Al", "Al", "Al", "Al", "Al", "N", "N", "N", "N", "N", "N", "N", "Se", "Rh", "Rh", "Rh", "Se", "Se", "Se", "Se", "Se", "Se", "Se", "Se", "Rh", "Rh", "Rh", "Se", "Se", "Se", "Se", "Se", "Se", "Se", "Se", "Rh", "Rh", "Rh", "Se", "Se", "Se", "Se"], "cartesian_positions_angstrom": [[-1.541, 4.871, -15.628], [1.899, 5.569, -15.569], [0.898, 2.327, -15.504], [5.082, 5.16, -14.861], [0.38, 4.284, -14.144], [-6.6, 2.942, -14.214], [-2.796, 1.455, -14.122], [-4.485, 2.825, -12.875], [-3.041, 5.039, -12.711], [-1.381, 2.997, -12.712], [-0.408, 6.134, -12.724], [2.874, 4.912, -12.565], [0.54, 1.38, -12.175], [-0.003, 5.447, -10.306], [-3.115, 5.364, -10.274], [3.082, 5.354, -10.262], [-4.644, 2.684, -10.244], [-1.542, 2.705, -10.241], [1.538, 2.632, -10.195], [0.02, 0.054, -10.174], [0.016, 3.631, -9.708], [-1.58, 6.302, -9.689], [-3.098, 3.576, -9.668], [3.091, 3.545, -9.673], [1.55, 6.287, -9.669], [-1.577, 0.906, -9.671], [-6.154, 3.553, -9.545], [-1.562, 6.279, -7.761], [0.006, 3.604, -7.764], [1.552, 6.28, -7.754], [3.104, 3.573, -7.755], [-3.104, 3.581, -7.751], [-1.563, 0.899, -7.751], [-6.19, 3.574, -7.677], [-1.542, 2.696, -7.189], [-0.006, 5.389, -7.184], [3.102, 5.371, -7.186], [-3.106, 5.375, -7.18], [6.202, 5.378, -7.173], [1.546, 2.697, -7.169], [-4.635, 2.677, -7.141], [-4.648, 2.684, -5.245], [-3.105, 5.378, -5.266], [-1.548, 2.692, -5.269], [-0.002, 5.382, -5.267], [-0.006, -0.002, -5.26], [1.551, 2.696, -5.259], [3.105, 5.376, -5.268], [-6.212, 3.586, -4.697], [3.108, 3.585, -4.693], [-3.098, 3.588, -4.688], [-1.554, 6.276, -4.692], [-1.556, 0.899, -4.696], [-0.001, 3.59, -4.692], [1.553, 6.269, -4.688], [-6.212, 3.586, -2.781], [3.106, 3.586, -2.781], [-3.106, 3.586, -2.781], [-1.553, 6.276, -2.781], [-1.553, 0.897, -2.781], [0.0, 3.586, -2.781], [1.553, 6.276, -2.781], [-4.659, 2.69, -2.193], [-3.106, 5.38, -2.193], [-1.553, 2.69, -2.193], [0.0, 5.38, -2.193], [0.0, 0.0, -2.193], [1.553, 2.69, -2.193], [3.106, 5.38, -2.193], [-4.659, 2.69, -0.294], [-3.106, 5.38, -0.294], [-1.553, 2.69, -0.294], [0.0, 5.38, -0.294], [0.0, 0.0, -0.294], [1.553, 2.69, -0.294], [3.106, 5.38, -0.294], [-6.212, 3.586, 0.294], [3.106, 3.586, 0.294], [-3.106, 3.586, 0.294], [-1.553, 6.276, 0.294], [-1.553, 0.897, 0.294], [0.0, 3.586, 0.294], [1.553, 6.276, 0.294], [-6.212, 3.586, 2.193], [3.106, 3.586, 2.193], [-3.106, 3.586, 2.193], [-1.553, 6.276, 2.193], [-1.553, 0.897, 2.193], [0.0, 3.586, 2.193], [1.553, 6.276, 2.193], [-4.659, 2.69, 2.781], [-3.106, 5.38, 2.781], [-1.553, 2.69, 2.781], [0.0, 5.38, 2.781], [0.0, 0.0, 2.781], [1.553, 2.69, 2.781], [3.106, 5.38, 2.781], [-4.658, 2.692, 4.689], [-3.107, 5.379, 4.694], [-1.558, 2.688, 4.693], [0.005, 5.382, 4.69], [-0.001, 0.001, 4.688], [1.564, 2.688, 4.695], [3.108, 5.377, 4.695], [-6.212, 3.58, 5.263], [3.114, 3.589, 5.278], [-3.111, 3.587, 5.273], [-1.552, 6.278, 5.249], [-1.552, 0.894, 5.271], [0.003, 3.582, 5.231], [1.559, 6.283, 5.262], [0.012, 3.573, 7.124], [-1.553, 6.269, 7.153], [3.125, 3.588, 7.212], [-6.216, 3.582, 7.175], [1.561, 6.294, 7.174], [-1.559, 0.891, 7.186], [-3.115, 3.594, 7.196], [0.008, 5.364, 7.673], [1.554, 2.686, 7.708], [-1.54, 2.698, 7.714], [6.209, 5.363, 7.756], [-3.074, 5.381, 7.767], [-4.676, 2.7, 7.791], [3.092, 5.393, 7.773], [0.017, 5.334, 9.543], [1.585, 2.72, 9.619], [-1.514, 2.758, 9.608], [-1.518, 8.008, 9.671], [-3.061, 5.39, 9.728], [-4.71, 2.698, 9.744], [3.007, 5.339, 9.712], [-1.582, 0.905, 10.074], [-3.089, 3.568, 10.178], [-6.291, 3.648, 10.242], [0.049, 3.58, 10.222], [3.138, 3.555, 10.145], [-1.45, 6.238, 10.264], [1.465, 6.279, 10.254], [-1.577, 1.226, 11.919], [-0.01, 5.828, 12.005], [0.807, 1.768, 12.141], [-3.04, 3.195, 12.233], [3.161, 2.507, 12.523], [-6.55, 2.438, 13.316], [-1.502, 4.567, 13.414], [1.974, 5.312, 13.425], [0.045, 2.808, 14.28], [5.199, 4.781, 14.317], [-3.53, 2.066, 14.347], [-4.606, 4.96, 15.05], [1.621, 4.122, 15.642], [-2.243, 5.464, 15.645], [-1.472, 1.419, 15.659], [0.075, 5.984, 16.231], [3.203, 5.438, 17.011], [-1.95, 3.423, 17.023], [0.512, 0.836, 17.052], [1.194, 2.975, 17.825], [-4.172, 3.062, 17.868], [-3.081, 6.381, 17.854], [0.026, 5.857, 18.65], [-1.518, 7.733, 19.214], [2.365, 6.408, 19.221], [-4.612, 5.054, 19.271], [-1.496, 1.569, 19.737], [-6.165, 3.698, 20.63], [2.728, 4.379, 20.636], [-2.725, 4.432, 20.771]]}}, {"contact_face": "(0001)", "contact_strains_percent": [-4.1, -4.1], "area_angstrom2": 58.5, "formula": "Al64N63Rh12Se29", "electron_barrier_eV": 2.82, "hole_barrier_eV": 2.79, "interface_energy_J_per_m2": 1.95, "rough_electron_barrier_at_the_opposite_face_eV": 2.04, "k_mesh": [4, 4, 1], "largest_force_eV_per_angstrom": 0.046, "relaxation_settled": true, "thickest_mixed_layer_angstrom": 0.0, "contact_atoms": 41, "contact_atoms_over_3.6_angstrom_from_the_semiconductors": 26, "structure_from_the_learned_potential": {"lattice_angstrom": [[-7.765, -2.69, 0.0], [-1.553, -8.069, 0.0], [3.111, -0.005, 36.601]], "species": ["Se", "Se", "Se", "Se", "Rh", "Rh", "Rh", "Se", "Se", "Se", "Se", "Al", "Al", "Al", "Al", "Al", "Al", "Al", "N", "N", "N", "N", "N", "N", "N", "Al", "Al", "Al", "Al", "Al", "Al", "Al", "N", "N", "N", "N", "N", "N", "N", "Al", "Al", "Al", "Al", "Al", "Al", "Al", "N", "N", "N", "N", "N", "N", "N", "Al", "Al", "Al", "Al", "Al", "Al", "Al", "N", "N", "N", "N", "N", "N", "N", "Al", "Al", "Al", "Al", "Al", "Al", "Al", "N", "N", "N", "N", "N", "N", "N", "Al", "Al", "Al", "Al", "Al", "Al", "Al", "N", "N", "N", "N", "N", "N", "N", "Al", "Al", "Al", "Al", "Al", "Al", "Al", "N", "N", "N", "N", "N", "N", "N", "Al", "Al", "Al", "Al", "Al", "Al", "Al", "N", "N", "N", "N", "N", "N", "N", "Al", "Al", "Al", "Al", "Al", "Al", "Al", "N", "N", "N", "N", "N", "N", "N", "Al", "Se", "Rh", "Rh", "Rh", "Se", "Se", "Se", "Se", "Se", "Se", "Se", "Se", "Rh", "Rh", "Rh", "Se", "Se", "Se", "Se", "Se", "Se", "Se", "Se", "Rh", "Rh", "Rh", "Se", "Se", "Se", "Se"], "cartesian_positions_angstrom": [[-3.245, -7.69, -15.127], [-6.585, -6.804, -15.122], [-4.148, -4.354, -15.121], [-7.768, -9.866, -14.434], [-7.78, -3.47, -13.803], [-3.984, -2.318, -13.801], [-8.432, -7.674, -13.801], [-1.553, -2.693, -12.886], [-5.986, -8.361, -12.283], [-2.206, -6.39, -12.29], [-5.801, -4.094, -12.287], [-1.552, -2.69, -10.312], [-4.714, -2.722, -10.288], [-7.703, -8.101, -10.285], [-1.554, -8.002, -10.287], [-3.05, -5.438, -10.164], [-4.736, -8.087, -10.161], [-6.188, -5.302, -10.163], [-3.129, -1.842, -9.722], [-1.498, -4.48, -9.723], [-7.795, -4.438, -9.722], [-7.765, -9.863, -9.655], [-3.156, -7.236, -9.625], [-6.24, -7.096, -9.624], [-4.577, -4.495, -9.627], [-1.532, -4.479, -7.762], [-3.113, -1.813, -7.762], [-7.778, -4.467, -7.762], [-7.765, -9.863, -7.731], [-4.636, -4.479, -7.712], [-3.114, -7.193, -7.711], [-6.225, -7.155, -7.711], [-1.553, -2.69, -7.196], [-4.676, -8.086, -7.185], [-6.216, -5.356, -7.186], [-3.083, -5.386, -7.186], [-7.763, -2.692, -7.173], [-4.658, -2.688, -7.174], [-7.766, -8.07, -7.174], [-7.767, -8.07, -5.258], [-6.214, -5.372, -5.261], [-4.657, -2.688, -5.258], [-4.663, -8.076, -5.261], [-3.097, -5.38, -5.261], [-1.552, -2.69, -5.269], [0.002, -0.003, -5.258], [-1.552, -4.481, -4.689], [-7.768, -4.484, -4.689], [-7.765, -9.863, -4.688], [-6.212, -7.17, -4.696], [-4.656, -4.485, -4.696], [-3.104, -1.796, -4.689], [-3.108, -7.176, -4.696], [-1.553, -4.483, -2.781], [-7.765, -4.483, -2.781], [-7.765, -9.863, -2.781], [-6.212, -7.173, -2.781], [-4.659, -4.483, -2.781], [-3.106, -1.793, -2.781], [-3.106, -7.173, -2.781], [-7.765, -8.069, -2.193], [-6.212, -5.38, -2.193], [-4.659, -2.69, -2.193], [-4.659, -8.069, -2.193], [-3.106, -5.38, -2.193], [-1.553, -2.69, -2.193], [0.0, 0.0, -2.193], [-7.765, -8.069, -0.294], [-6.212, -5.38, -0.294], [-4.659, -2.69, -0.294], [-4.659, -8.069, -0.294], [-3.106, -5.38, -0.294], [-1.553, -2.69, -0.294], [0.0, 0.0, -0.294], [-1.553, -4.483, 0.294], [-7.765, -4.483, 0.294], [-7.765, -9.863, 0.294], [-6.212, -7.173, 0.294], [-4.659, -4.483, 0.294], [-3.106, -1.793, 0.294], [-3.106, -7.173, 0.294], [-1.553, -4.483, 2.193], [-7.765, -4.483, 2.193], [-7.765, -9.863, 2.193], [-6.212, -7.173, 2.193], [-4.659, -4.483, 2.193], [-3.106, -1.793, 2.193], [-3.106, -7.173, 2.193], [-7.765, -8.069, 2.781], [-6.212, -5.38, 2.781], [-4.659, -2.69, 2.781], [-4.659, -8.069, 2.781], [-3.106, -5.38, 2.781], [-1.553, -2.69, 2.781], [0.0, 0.0, 2.781], [-7.76, -8.068, 4.675], [-6.211, -5.38, 4.678], [-4.658, -2.688, 4.681], [-4.656, -8.07, 4.681], [-3.108, -5.378, 4.675], [-1.554, -2.691, 4.681], [0.001, -0.004, 4.675], [-1.552, -4.489, 5.269], [-7.765, -4.488, 5.282], [-7.77, -9.86, 5.27], [-6.207, -7.172, 5.282], [-4.662, -4.481, 5.282], [-3.106, -1.794, 5.287], [-3.101, -7.17, 5.27], [-1.55, -4.501, 7.154], [-3.091, -7.162, 7.154], [-7.781, -9.856, 7.154], [-4.678, -4.47, 7.178], [-6.191, -7.162, 7.178], [-7.765, -4.506, 7.178], [-3.106, -1.793, 7.186], [-1.557, -2.731, 7.768], [-4.62, -8.053, 7.769], [-4.692, -2.665, 7.769], [-7.748, -8.066, 7.769], [-0.004, -0.016, 7.77], [-3.117, -5.368, 7.769], [-6.211, -5.38, 7.812], [-1.521, -2.818, 9.647], [-4.784, -2.653, 9.649], [-4.563, -7.98, 9.65], [-3.172, -5.313, 9.649], [-7.672, -8.045, 9.651], [-0.022, -0.093, 9.651], [-6.211, -5.382, 9.743], [-3.105, -1.796, 10.038], [-4.678, -4.401, 10.257], [-7.827, -4.544, 10.257], [-6.128, -7.2, 10.259], [-1.53, -4.62, 10.354], [-7.894, -9.813, 10.353], [-2.997, -7.086, 10.354], [-1.553, -6.276, 11.455], [-3.103, -1.801, 11.898], [-0.718, -2.274, 12.347], [-5.439, -7.573, 12.348], [-4.698, -3.631, 12.349], [-6.207, -5.388, 12.821], [-3.027, -4.938, 13.524], [-7.402, -8.369, 13.528], [-0.426, -0.175, 13.529], [-1.618, -3.18, 14.414], [-4.204, -7.901, 14.416], [-5.035, -2.401, 14.417], [-6.208, -5.389, 15.288], [-3.861, -5.842, 15.749], [-6.99, -3.133, 15.752], [-7.773, -7.196, 15.753], [-1.548, -6.286, 16.273], [-6.125, -8.487, 17.138], [-3.565, -3.77, 17.14], [-1.166, -1.224, 17.143], [-4.721, -6.744, 17.922], [-5.776, -3.425, 17.924], [-8.123, -6.002, 17.927], [-1.55, -6.286, 18.817], [-6.997, -9.426, 19.319], [-2.319, -4.054, 19.322], [-3.1, -8.069, 19.324], [-3.102, -1.803, 19.739], [-7.732, -4.069, 20.73], [-6.591, -7.365, 20.731], [-4.302, -4.733, 20.733]]}, "structure_relaxed_in_r2scan": {"lattice_angstrom": [[-7.765, -2.69, 0.0], [-1.553, -8.069, 0.0], [3.116, -0.001, 36.603]], "species": ["Se", "Se", "Se", "Se", "Rh", "Rh", "Rh", "Se", "Se", "Se", "Se", "Al", "Al", "Al", "Al", "Al", "Al", "Al", "N", "N", "N", "N", "N", "N", "N", "Al", "Al", "Al", "Al", "Al", "Al", "Al", "N", "N", "N", "N", "N", "N", "N", "Al", "Al", "Al", "Al", "Al", "Al", "Al", "N", "N", "N", "N", "N", "N", "N", "Al", "Al", "Al", "Al", "Al", "Al", "Al", "N", "N", "N", "N", "N", "N", "N", "Al", "Al", "Al", "Al", "Al", "Al", "Al", "N", "N", "N", "N", "N", "N", "N", "Al", "Al", "Al", "Al", "Al", "Al", "Al", "N", "N", "N", "N", "N", "N", "N", "Al", "Al", "Al", "Al", "Al", "Al", "Al", "N", "N", "N", "N", "N", "N", "N", "Al", "Al", "Al", "Al", "Al", "Al", "Al", "N", "N", "N", "N", "N", "N", "N", "Al", "Al", "Al", "Al", "Al", "Al", "Al", "N", "N", "N", "N", "N", "N", "N", "Al", "Se", "Rh", "Rh", "Rh", "Se", "Se", "Se", "Se", "Se", "Se", "Se", "Se", "Rh", "Rh", "Rh", "Se", "Se", "Se", "Se", "Se", "Se", "Se", "Se", "Rh", "Rh", "Rh", "Se", "Se", "Se", "Se"], "cartesian_positions_angstrom": [[-3.254, -7.682, -15.123], [-6.614, -6.791, -15.119], [-4.154, -4.346, -15.119], [-7.774, -9.855, -14.388], [-7.821, -3.454, -13.804], [-3.967, -2.349, -13.795], [-8.445, -7.638, -13.81], [-1.557, -2.693, -12.826], [-5.925, -8.415, -12.28], [-2.184, -6.315, -12.284], [-5.885, -4.105, -12.288], [-1.553, -2.691, -10.303], [-4.71, -2.711, -10.325], [-7.714, -8.103, -10.324], [-1.545, -8.011, -10.32], [-3.044, -5.438, -10.188], [-4.737, -8.097, -10.19], [-6.195, -5.298, -10.192], [-3.127, -1.848, -9.69], [-1.495, -4.479, -9.695], [-7.8, -4.437, -9.694], [-7.763, -9.862, -9.654], [-3.154, -7.242, -9.634], [-6.244, -7.096, -9.634], [-4.576, -4.491, -9.639], [-1.528, -4.479, -7.775], [-3.113, -1.817, -7.773], [-7.78, -4.465, -7.774], [-7.764, -9.863, -7.754], [-4.633, -4.479, -7.743], [-3.115, -7.198, -7.74], [-6.227, -7.152, -7.741], [-1.552, -2.691, -7.176], [-4.678, -8.084, -7.178], [-6.213, -5.355, -7.18], [-3.084, -5.39, -7.181], [-7.764, -2.688, -7.164], [-4.661, -2.691, -7.164], [-7.762, -8.071, -7.164], [-7.766, -8.07, -5.265], [-6.213, -5.372, -5.271], [-4.658, -2.689, -5.265], [-4.664, -8.075, -5.27], [-3.098, -5.382, -5.271], [-1.552, -2.69, -5.271], [0.001, -0.001, -5.265], [-1.552, -4.482, -4.682], [-7.766, -4.483, -4.682], [-7.764, -9.863, -4.681], [-6.212, -7.168, -4.688], [-4.654, -4.485, -4.688], [-3.105, -1.795, -4.682], [-3.109, -7.175, -4.688], [-1.553, -4.483, -2.781], [-7.765, -4.483, -2.781], [-7.765, -9.863, -2.781], [-6.212, -7.173, -2.781], [-4.659, -4.483, -2.781], [-3.106, -1.793, -2.781], [-3.106, -7.173, -2.781], [-7.765, -8.069, -2.193], [-6.212, -5.38, -2.193], [-4.659, -2.69, -2.193], [-4.659, -8.069, -2.193], [-3.106, -5.38, -2.193], [-1.553, -2.69, -2.193], [0.0, 0.0, -2.193], [-7.765, -8.069, -0.294], [-6.212, -5.38, -0.294], [-4.659, -2.69, -0.294], [-4.659, -8.069, -0.294], [-3.106, -5.38, -0.294], [-1.553, -2.69, -0.294], [0.0, 0.0, -0.294], [-1.553, -4.483, 0.294], [-7.765, -4.483, 0.294], [-7.765, -9.863, 0.294], [-6.212, -7.173, 0.294], [-4.659, -4.483, 0.294], [-3.106, -1.793, 0.294], [-3.106, -7.173, 0.294], [-1.553, -4.483, 2.193], [-7.765, -4.483, 2.193], [-7.765, -9.863, 2.193], [-6.212, -7.173, 2.193], [-4.659, -4.483, 2.193], [-3.106, -1.793, 2.193], [-3.106, -7.173, 2.193], [-7.765, -8.069, 2.781], [-6.212, -5.38, 2.781], [-4.659, -2.69, 2.781], [-4.659, -8.069, 2.781], [-3.106, -5.38, 2.781], [-1.553, -2.69, 2.781], [0.0, 0.0, 2.781], [-7.759, -8.067, 4.681], [-6.211, -5.38, 4.685], [-4.658, -2.687, 4.686], [-4.656, -8.071, 4.686], [-3.11, -5.377, 4.681], [-1.555, -2.692, 4.686], [0.0, -0.006, 4.681], [-1.552, -4.489, 5.259], [-7.766, -4.49, 5.274], [-7.769, -9.861, 5.258], [-6.204, -7.172, 5.274], [-4.663, -4.478, 5.273], [-3.105, -1.794, 5.282], [-3.1, -7.17, 5.259], [-1.551, -4.501, 7.155], [-3.091, -7.165, 7.155], [-7.778, -9.856, 7.154], [-4.678, -4.468, 7.182], [-6.186, -7.165, 7.183], [-7.768, -4.51, 7.183], [-3.104, -1.794, 7.197], [-1.56, -2.734, 7.759], [-4.617, -8.056, 7.759], [-4.69, -2.663, 7.758], [-7.747, -8.066, 7.742], [-0.002, -0.018, 7.741], [-3.118, -5.369, 7.741], [-6.21, -5.381, 7.786], [-1.522, -2.825, 9.665], [-4.786, -2.649, 9.664], [-4.555, -7.979, 9.666], [-3.167, -5.317, 9.637], [-7.677, -8.049, 9.638], [-0.022, -0.088, 9.637], [-6.211, -5.381, 9.739], [-3.104, -1.794, 10.019], [-4.677, -4.402, 10.224], [-7.824, -4.542, 10.222], [-6.13, -7.199, 10.223], [-1.533, -4.634, 10.314], [-7.9, -9.808, 10.317], [-2.983, -7.083, 10.313], [-1.554, -6.277, 11.451], [-3.104, -1.789, 11.894], [-0.735, -2.269, 12.345], [-5.435, -7.579, 12.342], [-4.722, -3.598, 12.338], [-6.214, -5.386, 12.79], [-3.056, -4.958, 13.496], [-7.439, -8.35, 13.519], [-0.398, -0.152, 13.514], [-1.616, -3.206, 14.394], [-4.197, -7.882, 14.398], [-5.059, -2.392, 14.411], [-6.204, -5.382, 15.256], [-3.885, -5.864, 15.752], [-6.962, -3.135, 15.756], [-7.786, -7.162, 15.763], [-1.559, -6.293, 16.232], [-6.151, -8.486, 17.126], [-3.561, -3.782, 17.119], [-1.154, -1.197, 17.136], [-4.738, -6.759, 17.941], [-5.754, -3.424, 17.939], [-8.144, -5.982, 17.945], [-1.554, -6.27, 18.79], [-7.006, -9.433, 19.325], [-2.312, -4.04, 19.34], [-3.112, -8.049, 19.334], [-3.11, -1.795, 19.775], [-7.748, -4.035, 20.715], [-6.616, -7.38, 20.691], [-4.289, -4.719, 20.704]]}}, {"contact_face": "(0001)", "contact_strains_percent": [-4.1, -4.1], "area_angstrom2": 58.5, "formula": "Al63N63Rh13Se29", "electron_barrier_eV": 3.31, "hole_barrier_eV": 2.3, "interface_energy_J_per_m2": 2.12, "rough_electron_barrier_at_the_opposite_face_eV": 1.97, "k_mesh": [4, 4, 1], "largest_force_eV_per_angstrom": 0.072, "relaxation_settled": true, "thickest_mixed_layer_angstrom": 0.0, "contact_atoms": 42, "contact_atoms_over_3.6_angstrom_from_the_semiconductors": 29, "structure_from_the_learned_potential": {"lattice_angstrom": [[6.212, 5.38, 0.0], [-7.765, 2.69, 0.0], [-1.454, -2.745, 36.813]], "species": ["Se", "Se", "Se", "Se", "Rh", "Rh", "Rh", "Se", "Se", "Se", "Se", "Al", "Al", "Al", "Al", "Al", "Al", "Al", "N", "N", "N", "N", "N", "N", "N", "Al", "Al", "Al", "Al", "Al", "Al", "Al", "N", "N", "N", "N", "N", "N", "N", "Al", "Al", "Al", "Al", "Al", "Al", "Al", "N", "N", "N", "N", "N", "N", "N", "Al", "Al", "Al", "Al", "Al", "Al", "Al", "N", "N", "N", "N", "N", "N", "N", "Al", "Al", "Al", "Al", "Al", "Al", "Al", "N", "N", "N", "N", "N", "N", "N", "Al", "Al", "Al", "Al", "Al", "Al", "Al", "N", "N", "N", "N", "N", "N", "N", "Al", "Al", "Al", "Al", "Al", "Al", "Al", "N", "N", "N", "N", "N", "N", "N", "Al", "Al", "Al", "Al", "Al", "Al", "Al", "N", "N", "N", "N", "N", "N", "N", "Al", "Al", "Al", "Al", "Al", "Al", "Al", "N", "N", "N", "N", "N", "N", "N", "Se", "Rh", "Se", "Rh", "Rh", "Rh", "Se", "Se", "Se", "Se", "Se", "Se", "Se", "Rh", "Rh", "Rh", "Se", "Se", "Se", "Se", "Se", "Se", "Se", "Se", "Rh", "Rh", "Rh", "Se", "Se", "Se", "Se"], "cartesian_positions_angstrom": [[-4.382, 2.506, -15.213], [1.253, 2.56, -15.197], [-3.077, 5.702, -15.206], [-1.557, 0.899, -14.516], [-0.728, 3.014, -13.876], [2.406, 5.946, -13.88], [-1.695, 7.188, -13.874], [-0.003, 5.382, -12.916], [-3.17, 2.505, -12.285], [4.072, 4.069, -12.284], [0.64, 1.495, -12.278], [0.001, 5.38, -10.346], [-1.619, 2.657, -10.262], [3.168, 5.338, -10.261], [0.006, 0.076, -10.26], [1.505, 2.614, -10.18], [-4.566, 2.687, -10.179], [-3.146, 5.462, -10.183], [-0.045, 3.583, -9.751], [1.579, 6.24, -9.753], [-1.533, 6.317, -9.751], [-1.554, 0.897, -9.628], [3.017, 3.563, -9.611], [-6.146, 3.52, -9.61], [-3.079, 3.677, -9.609], [-0.016, 3.589, -7.774], [1.559, 6.261, -7.775], [-1.543, 6.29, -7.774], [-1.553, 0.897, -7.718], [3.081, 3.585, -7.704], [-3.094, 3.609, -7.703], [-6.198, 3.566, -7.704], [0.0, 5.38, -7.211], [1.527, 2.681, -7.179], [-3.1, 5.406, -7.18], [-4.638, 2.67, -7.18], [3.099, 5.381, -7.175], [-1.547, 2.695, -7.175], [-1.551, 8.063, -7.175], [-4.653, 2.681, -5.258], [-3.101, 5.388, -5.258], [-1.548, 2.692, -5.259], [0.001, 5.379, -5.275], [0.0, -0.005, -5.259], [1.544, 2.689, -5.258], [3.102, 5.382, -5.259], [-6.209, 3.583, -4.696], [3.103, 3.585, -4.696], [-3.105, 3.589, -4.696], [-1.548, 6.274, -4.689], [-1.553, 0.896, -4.692], [-0.001, 3.59, -4.689], [1.549, 6.272, -4.689], [-6.212, 3.586, -2.781], [3.106, 3.586, -2.781], [-3.106, 3.586, -2.781], [-1.553, 6.276, -2.781], [-1.553, 0.897, -2.781], [0.0, 3.586, -2.781], [1.553, 6.276, -2.781], [-4.659, 2.69, -2.193], [-3.106, 5.38, -2.193], [-1.553, 2.69, -2.193], [0.0, 5.38, -2.193], [0.0, 0.0, -2.193], [1.553, 2.69, -2.193], [3.106, 5.38, -2.193], [-4.659, 2.69, -0.294], [-3.106, 5.38, -0.294], [-1.553, 2.69, -0.294], [0.0, 5.38, -0.294], [0.0, 0.0, -0.294], [1.553, 2.69, -0.294], [3.106, 5.38, -0.294], [-6.212, 3.586, 0.294], [3.106, 3.586, 0.294], [-3.106, 3.586, 0.294], [-1.553, 6.276, 0.294], [-1.553, 0.897, 0.294], [0.0, 3.586, 0.294], [1.553, 6.276, 0.294], [-6.212, 3.586, 2.193], [3.106, 3.586, 2.193], [-3.106, 3.586, 2.193], [-1.553, 6.276, 2.193], [-1.553, 0.897, 2.193], [0.0, 3.586, 2.193], [1.553, 6.276, 2.193], [-4.659, 2.69, 2.781], [-3.106, 5.38, 2.781], [-1.553, 2.69, 2.781], [0.0, 5.38, 2.781], [0.0, 0.0, 2.781], [1.553, 2.69, 2.781], [3.106, 5.38, 2.781], [-4.656, 2.688, 4.685], [-3.103, 5.38, 4.685], [-1.549, 2.687, 4.68], [0.002, 5.376, 4.679], [-0.002, 0.003, 4.681], [1.552, 2.691, 4.683], [3.105, 5.382, 4.682], [-6.213, 3.586, 5.262], [3.104, 3.59, 5.272], [-3.097, 3.583, 5.265], [-1.545, 6.278, 5.267], [-1.557, 0.897, 5.284], [-0.002, 3.585, 5.283], [1.549, 6.27, 5.275], [-6.21, 3.579, 7.158], [-1.536, 6.284, 7.16], [-3.083, 3.578, 7.163], [3.097, 3.598, 7.169], [1.542, 6.275, 7.178], [-0.005, 3.578, 7.191], [-1.564, 0.899, 7.194], [-3.095, 5.39, 7.712], [-4.645, 2.697, 7.714], [1.553, 2.673, 7.757], [-0.004, 0.004, 7.76], [3.084, 5.387, 7.79], [-0.005, 5.368, 7.798], [-1.543, 2.682, 7.813], [-3.076, 5.35, 9.568], [-4.625, 2.716, 9.606], [1.52, 2.604, 9.647], [-0.013, 0.052, 9.662], [3.053, 5.477, 9.713], [0.059, 5.353, 9.722], [-1.536, 2.677, 9.765], [3.105, 3.581, 10.082], [-1.556, 6.288, 10.175], [-3.082, 3.629, 10.186], [-6.19, 3.519, 10.234], [1.498, 6.364, 10.286], [-1.586, 0.856, 10.298], [0.062, 3.558, 10.311], [3.126, 3.376, 11.938], [-5.522, 2.308, 12.037], [-1.511, 6.556, 12.074], [-3.31, 3.996, 12.29], [0.711, 3.149, 12.41], [4.341, 5.479, 12.478], [-1.513, 2.5, 12.864], [2.07, 6.427, 13.586], [-6.365, 3.882, 13.71], [1.147, 4.353, 14.451], [-4.112, 4.3, 14.554], [4.935, 4.581, 14.688], [-1.469, 2.623, 15.368], [0.117, 0.834, 15.907], [-0.719, 4.869, 15.956], [-3.8, 2.184, 15.879], [0.09, 7.099, 16.368], [2.901, 5.495, 17.217], [1.646, 2.275, 17.259], [-2.676, 5.448, 17.329], [-1.139, 0.632, 18.033], [0.122, 3.885, 18.062], [-3.344, 3.3, 18.076], [0.099, 7.115, 18.914], [1.638, 5.32, 19.426], [-5.33, 3.957, 19.448], [-2.22, 6.679, 19.455], [3.205, 3.529, 19.86], [-1.808, 4.619, 20.88], [-2.989, 1.335, 20.863], [0.434, 1.958, 20.865]]}, "structure_relaxed_in_r2scan": {"lattice_angstrom": [[6.212, 5.38, 0.0], [-7.765, 2.69, 0.0], [-1.405, -2.731, 36.854]], "species": ["Se", "Se", "Se", "Se", "Rh", "Rh", "Rh", "Se", "Se", "Se", "Se", "Al", "Al", "Al", "Al", "Al", "Al", "Al", "N", "N", "N", "N", "N", "N", "N", "Al", "Al", "Al", "Al", "Al", "Al", "Al", "N", "N", "N", "N", "N", "N", "N", "Al", "Al", "Al", "Al", "Al", "Al", "Al", "N", "N", "N", "N", "N", "N", "N", "Al", "Al", "Al", "Al", "Al", "Al", "Al", "N", "N", "N", "N", "N", "N", "N", "Al", "Al", "Al", "Al", "Al", "Al", "Al", "N", "N", "N", "N", "N", "N", "N", "Al", "Al", "Al", "Al", "Al", "Al", "Al", "N", "N", "N", "N", "N", "N", "N", "Al", "Al", "Al", "Al", "Al", "Al", "Al", "N", "N", "N", "N", "N", "N", "N", "Al", "Al", "Al", "Al", "Al", "Al", "Al", "N", "N", "N", "N", "N", "N", "N", "Al", "Al", "Al", "Al", "Al", "Al", "Al", "N", "N", "N", "N", "N", "N", "N", "Se", "Rh", "Se", "Rh", "Rh", "Rh", "Se", "Se", "Se", "Se", "Se", "Se", "Se", "Rh", "Rh", "Rh", "Se", "Se", "Se", "Se", "Se", "Se", "Se", "Se", "Rh", "Rh", "Rh", "Se", "Se", "Se", "Se"], "cartesian_positions_angstrom": [[-4.405, 2.475, -15.27], [1.234, 2.514, -15.276], [-3.124, 5.658, -15.273], [-1.557, 0.862, -14.471], [-0.7, 3.027, -13.931], [2.361, 5.926, -13.931], [-1.704, 7.09, -13.944], [-0.007, 5.376, -12.888], [-3.267, 2.411, -12.274], [4.177, 4.008, -12.269], [0.624, 1.625, -12.256], [-0.001, 5.381, -10.332], [-1.607, 2.651, -10.296], [3.171, 5.348, -10.291], [0.002, 0.075, -10.29], [1.493, 2.624, -10.196], [-4.567, 2.675, -10.202], [-3.137, 5.466, -10.195], [-0.054, 3.593, -9.713], [1.578, 6.229, -9.72], [-1.524, 6.325, -9.72], [-1.551, 0.897, -9.624], [3.015, 3.572, -9.618], [-6.148, 3.518, -9.618], [-3.072, 3.673, -9.625], [-0.02, 3.592, -7.78], [1.561, 6.258, -7.782], [-1.538, 6.294, -7.782], [-1.552, 0.898, -7.733], [3.078, 3.587, -7.728], [-3.09, 3.612, -7.732], [-6.195, 3.564, -7.728], [0.001, 5.382, -7.19], [1.528, 2.68, -7.175], [-3.101, 5.408, -7.178], [-4.634, 2.674, -7.176], [3.103, 5.38, -7.165], [-1.552, 2.694, -7.165], [-1.549, 8.068, -7.165], [-4.651, 2.683, -5.267], [-3.102, 5.389, -5.267], [-1.55, 2.692, -5.263], [0.0, 5.381, -5.274], [0.001, -0.003, -5.263], [1.544, 2.688, -5.266], [3.103, 5.382, -5.263], [-6.207, 3.584, -4.69], [3.102, 3.585, -4.69], [-3.104, 3.592, -4.69], [-1.55, 6.276, -4.684], [-1.552, 0.897, -4.686], [-0.0, 3.59, -4.684], [1.551, 6.275, -4.684], [-6.212, 3.586, -2.781], [3.106, 3.586, -2.781], [-3.106, 3.586, -2.781], [-1.553, 6.276, -2.781], [-1.553, 0.897, -2.781], [0.0, 3.586, -2.781], [1.553, 6.276, -2.781], [-4.659, 2.69, -2.193], [-3.106, 5.38, -2.193], [-1.553, 2.69, -2.193], [0.0, 5.38, -2.193], [0.0, 0.0, -2.193], [1.553, 2.69, -2.193], [3.106, 5.38, -2.193], [-4.659, 2.69, -0.294], [-3.106, 5.38, -0.294], [-1.553, 2.69, -0.294], [0.0, 5.38, -0.294], [0.0, 0.0, -0.294], [1.553, 2.69, -0.294], [3.106, 5.38, -0.294], [-6.212, 3.586, 0.294], [3.106, 3.586, 0.294], [-3.106, 3.586, 0.294], [-1.553, 6.276, 0.294], [-1.553, 0.897, 0.294], [0.0, 3.586, 0.294], [1.553, 6.276, 0.294], [-6.212, 3.586, 2.193], [3.106, 3.586, 2.193], [-3.106, 3.586, 2.193], [-1.553, 6.276, 2.193], [-1.553, 0.897, 2.193], [0.0, 3.586, 2.193], [1.553, 6.276, 2.193], [-4.659, 2.69, 2.781], [-3.106, 5.38, 2.781], [-1.553, 2.69, 2.781], [0.0, 5.38, 2.781], [0.0, 0.0, 2.781], [1.553, 2.69, 2.781], [3.106, 5.38, 2.781], [-4.659, 2.69, 4.687], [-3.106, 5.383, 4.686], [-1.551, 2.688, 4.684], [-0.001, 5.377, 4.681], [-0.006, 0.004, 4.683], [1.549, 2.692, 4.686], [3.102, 5.383, 4.685], [-6.217, 3.587, 5.258], [3.101, 3.591, 5.265], [-3.099, 3.587, 5.258], [-1.548, 6.281, 5.261], [-1.56, 0.898, 5.279], [-0.004, 3.587, 5.278], [1.546, 6.273, 5.268], [-6.216, 3.58, 7.157], [-1.54, 6.289, 7.157], [-3.087, 3.582, 7.158], [3.091, 3.599, 7.166], [1.536, 6.277, 7.174], [-0.009, 3.582, 7.191], [-1.57, 0.9, 7.195], [-3.099, 5.396, 7.7], [-4.647, 2.701, 7.705], [1.55, 2.673, 7.747], [-0.01, 0.005, 7.758], [3.076, 5.386, 7.777], [-0.012, 5.375, 7.788], [-1.55, 2.687, 7.795], [-3.079, 5.358, 9.561], [-4.627, 2.72, 9.6], [1.513, 2.606, 9.644], [-0.02, 0.049, 9.673], [3.045, 5.481, 9.702], [0.048, 5.356, 9.72], [-1.545, 2.686, 9.751], [3.101, 3.585, 10.064], [-1.566, 6.289, 10.189], [-3.09, 3.641, 10.169], [-6.191, 3.515, 10.224], [1.493, 6.371, 10.272], [-1.597, 0.867, 10.266], [0.054, 3.559, 10.278], [3.106, 3.393, 11.927], [-5.509, 2.301, 12.037], [-1.521, 6.509, 12.11], [-3.322, 4.014, 12.278], [0.7, 3.145, 12.38], [4.295, 5.499, 12.479], [-1.523, 2.502, 12.839], [2.078, 6.412, 13.578], [-6.355, 3.859, 13.692], [1.174, 4.331, 14.464], [-4.108, 4.292, 14.562], [4.837, 4.657, 14.698], [-1.439, 2.63, 15.358], [0.105, 0.829, 15.906], [-0.647, 4.826, 15.979], [-3.765, 2.187, 15.872], [0.088, 7.077, 16.256], [2.894, 5.491, 17.216], [1.662, 2.23, 17.27], [-2.63, 5.423, 17.296], [-1.125, 0.602, 18.035], [0.179, 3.864, 18.103], [-3.337, 3.289, 18.067], [0.13, 7.086, 18.859], [1.684, 5.301, 19.438], [-5.305, 3.93, 19.431], [-2.196, 6.651, 19.432], [3.234, 3.504, 19.922], [-1.784, 4.594, 20.855], [-2.956, 1.324, 20.86], [0.482, 1.938, 20.859]]}}], "notes_on_the_results": {"notes": ["the search could add or remove atoms at the chemical potentials given, as if from a reservoir, and the interface energy includes what that gained; had the two crystals been their only source, with pure elements left over, the same cells would give 2.21 J/m², or less if those elements reacted in turn"]}, "run_times": ["structure search with the learned potential PET-MAD, 4 runs (168 to 170 atoms): 749 to 842 s each on 16 vCPUs (AMD EPYC).", "r²SCAN relaxation in our DFT code, 4 runs (168 to 170 atoms): 200 to 327 s each on 16 vCPUs (AMD EPYC, Intel Xeon).", "r²SCAN single point in our DFT code (170 atoms): 442 s on 16 vCPUs (AMD EPYC).", "r²SCAN single point in our DFT code, 3 runs (168 to 169 atoms): 146 to 193 s each on 16 vCPUs (AMD EPYC, Intel Xeon)."]}